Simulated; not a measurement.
{"formula": "BaAg(SeO3)2", "space_group": "C2/c", "property": "band gap", "method": {"name": "HSE06, without phonons or spin–orbit coupling", "program": "dft", "known_error": "We have no test on such magnets, and in our tests on 44 magnetic insulators of 3d metals HSE06 missed the measured gap by 0.7 eV on average."}, "notes": ["Whether the gap is direct is judged in the zone of the magnetic cell, which is twice as large as the crystal's primitive cell and folds its bands.", "The remaining notes are on the crystal's structure and ground state.", "r²SCAN can choose the wrong magnetic order, or give one to a crystal that really has none."], "values": {"band_gap_eV": 2.23, "gap_type": "indirect", "least_direct_gap_eV": 2.28, "sizes_of_the_largest_moments_within_atomic_spheres_μB": {"Ag": 0.49, "O": 0.11}}, "structure": {"cell": {"a": 8.033, "b": 5.424, "c": 16.262, "beta": 90.53}, "sites": [["Ag", "4a", 0, 0, 0], ["Ba", "4e", 0, 0.03, 0.25], ["Se", "8f", 0.1253, 0.4959, 0.0993], ["O", "8f", 0.0113, 0.2366, 0.6041], ["O", "8f", 0.034, 0.2834, 0.4097], ["O", "8f", 0.1773, 0.4618, 0.1986]], "relaxed_in": "r²SCAN", "starting_structure": "a calculated one from the Open Quantum Materials Database"}, "ground_state": {"method": "r²SCAN", "program": "dft", "energy_above_hull_meV_per_atom": 61, "band_gap_eV": 0.88, "magnetic_order": "antiferromagnetic"}, "run_times": {"this_property": ["HSE06 single point with band energies (40 atoms, 8 k-points, bands at 6 k-points, spin-polarised): 88 s on 32 vCPUs (AMD EPYC)."]}}